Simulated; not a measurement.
{"material": "amorphous Zn₅₁Ga₄₉ oxide", "nominal_atomic_percent": {"Ga": 21.83, "O": 55.46, "Zn": 22.72}, "how_its_cells_were_made": "The learned potential PET-MAD-S 1.6 cooled 6 melts of about 101 atoms (starting temperature 2600 to 3300 K) at 58 to 72 K/ps, with its pressure corrected to DFT's, to 45% of their starting temperature, and then to 300 K in a few ps. VASP, in r²SCAN+rVV10 without spin, then relaxed each glass's atoms and volume at 0 K. Springs kept the hot anions from pairing. So fast a quench leaves more disorder than a real glass has, and the composition may really crystallise or unmix.", "cells": 6, "density": {"method": "The volume that VASP's r²SCAN+rVV10 gave after the learned potential's quench.", "known_error": "It was 4% from the measured density (root mean square) in 45 oxide glasses and dense films.", "g_per_cm3": 5.32}, "thermal_conductivity": {"method": "Calculated by the harmonic theory of Allen and Feldman, in r²SCAN+rVV10 without spin, by our plane-wave PAW DFT code. That relaxed each cell's atoms again at its volume, to 0.003 eV/Å, and found its force constants by perturbation theory, at 500 eV and Γ. They were interpolated to 4×4×4 wavevectors, with the long-ranged forces of the Born charges. A mode's diffusivity sums its couplings to the others by the heat flux, and we gave that sum's delta function a Gaussian's standard deviation of 0.97 to 1 meV, which is four spacings of the lower half of the modes. The modes have Bose–Einstein statistics, and the structure is frozen at every temperature. Anharmonicity, the long free paths of sound waves, any electrons' heat and a film's interfaces are left out.", "known_error": "It usually reads low, and it failed its check on films. For about 55 bulk oxide glasses at room temperature, it gave a median 0.8 of the measured value, and 0.65 to 1.1 for eight in ten. About a quarter of those were measured as diffusivities, which we multiplied by our own heat capacities. For 19 oxide and nitride films the median was 0.8 too, but that range was 0.5 to 1.6, and it predicted the changes between one laboratory's films no better than assuming none. In–Zn and In–Ga–Zn oxides read 0.45 to 0.75, and no oxide of Hf or Zr could be checked. Other temperatures are nearly unchecked, and the cold values can be much lower still, as Si₃N₄'s was at 100 K.", "numerical_tests": "In tests on three to fourteen oxide cells each, other k-points, a higher cutoff or HSE06 moved the value at 300 K by under 2%. Twice the atoms moved Al₂O₃'s by 2%, and SiO₂'s by −1 ± 8%. VASP's force constants, with our own sum, agreed within 3% in two cells.", "cautions": ["Some of these results are doubtful; see the notes after them."], "at_300_k_w_per_m_k": 0.799, "its_standard_error_over_the_cells": 0.02, "by_cell_at_300_k_w_per_m_k": {"1": 0.798, "2": 0.759, "3": 0.84, "4": 0.863, "5": 0.798, "6": 0.738}, "thermal_diffusivity_at_300_k_mm2_per_s": 0.305, "by_temperature_w_per_m_k": {"100 K": 0.477, "150 K": 0.611, "200 K": 0.698, "250 K": 0.758, "300 K": 0.799, "400 K": 0.85, "500 K": 0.877, "600 K": 0.894}, "notes_on_the_results": {"cautions": ["In cell 4, the Bragg reflections are near or over our limit for a glass, so there may be some crystalline order.", "In cell 5, some interpolated modes away from Γ are imaginary, and are left out."]}}, "minimum_thermal_conductivity": {"method": "Cahill and Pohl's formula, for comparison, with the speeds of sound from Voigt's averages of VASP's r²SCAN+rVV10 elastic constants. For those a learned potential proposed how the ions follow a strain.", "known_error": "For about 75 oxides and nitrides, the value at 300 K was a median 1.0 times the measured one, and 0.7 to 1.6 for eight in ten. Such cells' Young's moduli average about a fifth under the measured ones, so the speeds are probably a tenth low.", "longitudinal_and_transverse_speeds_km_per_s": [5.04, 2.56], "at_300_k_w_per_m_k": 0.95, "at_high_temperature_w_per_m_k": 1.1}, "thermodynamics": {"method": "Our harmonic sums over the same r²SCAN+rVV10 modes of our DFT code, at constant volume.", "known_error": "They weren't checked against measurements. They leave out anharmonicity, expansion, the glass transition and the configurational entropy.", "heat_capacity_j_per_g_k": {"100 K": 0.224, "150 K": 0.321, "200 K": 0.396, "250 K": 0.452, "300 K": 0.493, "400 K": 0.545, "500 K": 0.575, "600 K": 0.593}, "vibrational_entropy_at_300_k_j_per_k_and_mole_of_atoms": 21.5, "zero_point_energy_mev_per_atom": 64.9}, "vibrations": {"method": "Our sums over the same harmonic r²SCAN+rVV10 modes and Allen–Feldman diffusivities of our DFT code, with the cells pooled. A participation ratio is 1 where all atoms share a mode's energy equally.", "known_error": "They weren't checked against measurements. In four cells of various glasses, VASP's wavenumbers agreed within about 5 cm⁻¹ (root mean square). So small a cell describes the lowest band poorly, and overstates a localised mode's participation ratio.", "columns": ["per cent of the modes", "their mean diffusivity in mm²/s", "per cent of the conductivity at 300 K", "their mean participation ratio at Γ", "per cent of the infrared intensity at Γ, by the Born charges of every cell"], "by_wavenumber_per_cm": {"0 to 50": [1.9, 0.807, 6.4, 0.17, 0.3], "50 to 100": [9.1, 0.462, 17.7, 0.31, 1.3], "100 to 150": [12.5, 0.417, 21.5, 0.36, 2.4], "150 to 200": [10.3, 0.381, 15.8, 0.4, 3.6], "200 to 250": [8.4, 0.327, 10.7, 0.41, 4.3], "250 to 300": [7.5, 0.249, 6.9, 0.39, 5.0], "300 to 350": [6.5, 0.176, 4.0, 0.33, 6.7], "350 to 400": [5.1, 0.161, 2.7, 0.24, 9.3], "400 to 450": [4.3, 0.146, 1.9, 0.17, 11.7], "450 to 500": [5.2, 0.182, 2.7, 0.19, 13.9], "500 to 550": [5.5, 0.198, 2.8, 0.21, 12.6], "550 to 600": [6.4, 0.176, 2.6, 0.22, 9.8], "600 to 650": [5.3, 0.176, 2.0, 0.19, 7.7], "650 to 700": [4.9, 0.138, 1.3, 0.15, 5.1], "700 to 750": [4.4, 0.117, 0.9, 0.11, 4.2], "750 to 800": [2.3, 0.058, 0.2, 0.06, 2.0], "800 to 850": [0.3, 0.02, 0.0, 0.02, 0.3], "850 to 900": [0.1, 0.007, 0.0, 0.01, 0.1]}}, "dielectric_response": {"method": "Perturbation theory in r²SCAN+rVV10 by our DFT code, on a shifted 2×2×2 mesh, with the ions' part from the harmonic modes at Γ. One soft mode can dominate that part in a cell, so these are medians over every cell.", "known_error": "These weren't themselves checked against measurements. In 356 oxide cells both constants were a median 2% above those of a method in VASP, whose static constant erred by about 25% against measured oxides. That one was 1.6 to 1.8 times too high for five of nine films with much La or Zr, and only 0.4 to 0.6 of the four highest measured constants, those of Nb₂O₅, SrTa₂O₆, LaLuO₃ and a bismuth borate.", "electronic_dielectric_constant": 3.79, "static_dielectric_constant": 13.0, "mean_born_charges_e": {"Ga": 2.87, "O": -1.99, "Zn": 2.11}}, "run_times": ["r²SCAN+rVV10 relaxation, perturbation theory with a field and Allen–Feldman sums in our DFT code, 6 runs (101 atoms): 578 to 791 s each on 16 vCPUs (AMD EPYC, Intel Xeon)."]}